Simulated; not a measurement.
{"material": "amorphous SiO₂/largely crystalline HfO₂ with an oxide layer of 50% Al and 50% Zr", "family": "dipole layers between amorphous silica and largely crystalline hafnia", "design": {"dopant": "Al", "codopant": "Zr", "share": 50}, "added_cations_1e14_per_cm2": {"Al": 3.63, "Zr": 3.63}, "method": "Learned potentials made this structure. NEP89 quenched the two films, and PET-MAD relaxed them, and then, with every mass set to 25 u, melted the middle of the stack at 5000 K, held it at 3200 K for 4.5 ps, cooled it to 1400 K in 9 ps and then to 100 K, and relaxed it. r²SCAN at 500 eV (PAW, Γ point, dipole correction) then relaxed it for up to 12 steps, towards 0.12 eV/Å. Atoms tagged 0 stayed where the potentials put them, and those tagged 2 moved as one body. The undoped stacks' and crystalline oxides' values were calculated beforehand in the DFT code, with the same PAW files. A threshold shift is the vacuum step of a blank, which is the same stack with a layer of HfO₂, less this stack's.", "check_against_measurements": "This method missed its check: for six elements, differences between mean shifts were 0.32 V off, where 0.25 was allowed and predicting no change gives 0.44. That supports a large change's direction, and not its size. The other quantities are unchecked. Measured with Al alone, in other stacks: +40 mV for each 10¹⁴/cm² (Suarez-Segovia et al., IEEE Electron Device Letters), and +0.12 V for 0.56 nm of its oxide (Zheng et al., IEEE Transactions on Electron Devices, 2022). No measured shift was compared for Zr.", "limits": "There is no silicon channel, gate metal or fixed charge, and the layer was put at the interface by hand. The potentials have no explicit long-range electrostatics. PET-MAD's energies favour large dipoles more than r²SCAN's do, so it probably exaggerates differences between layers. The slab's free faces can set its gap. The melt's height is fixed by an assumed volume for each oxide, which the added thickness mostly repeats.", "note": "This is one small glass. Its step scatters from glass to glass by 0.6 to 1.2 V, depending on the layer, so only the mean of many is a prediction. A state's shares are as the DFT code divides it among the atoms, and another division would give other shares.", "zero_of_the_shifts": "The blank only adds HfO₂ to HfO₂, which should shift nothing, yet its vacuum step lies 0.26 ± 0.05 V from that of the stack with no layer, for an unknown cause. So the zero of these shifts is unsure by about that much, and those from the blank were mostly more negative than the measured ones.", "threshold_shift_of_all_cells_V": {"mean": 0.092, "standard_error": 0.076, "cells": 128, "mean_from_the_stack_with_no_layer": 0.357}, "r2SCAN": {"vacuum_step_hafnia_less_silica_eV": -0.673, "slab_gap_eV": 4.353, "highest_filled_state_shares": {"O": 0.95, "Si": 0.0, "Hf": 0.05, "Al": 0.0, "Zr": 0.0}, "lowest_empty_state_shares": {"O": 0.53, "Si": 0.11, "Hf": 0.1, "Al": 0.01, "Zr": 0.25}, "threshold_shift_V": -0.696, "largest_force_left_eV_per_angstrom": 1.814, "dopants": {"Al": {"effective_coordination_number": 4.25, "oxygen_bond_angstrom": 1.791, "share_of_its_oxygens_on_Si": 0.36, "share_of_its_oxygens_on_Hf": 0.57}, "Zr": {"effective_coordination_number": 5.0, "oxygen_bond_angstrom": 2.072, "share_of_its_oxygens_on_Si": 0.41, "share_of_its_oxygens_on_Hf": 0.5}}, "Si_O_Si_bridges": 41, "oxygens_on_one_Si": 13, "O_O_bonds": 0}, "structure_from_the_learned_potentials": {"cell_angstrom": [10.5, 10.5, 29.0], "elements": "O O Si O O O O Si Si O O Si O O O Si O O Si Si Si O O Si O O O Si O O Si Si O O O O O Si Si O O O Si Si O O Si O O Si O O O O O O O O O Si O Si Si O O O O Si Si O O Si Hf O O O Hf Hf O O O Hf O Hf O Hf Hf O O Hf Hf O O O O Hf O O O O Hf Hf O Hf Hf O O O O O O O O O Hf Hf Hf Hf O O O O O Hf O O Hf O O O O Hf O O O Hf Hf O O O Hf O O O O Al O O O O O O O O O Zr Al O Zr Zr O Al O Zr Al O", "tags": "1000101110101100011011011111001100111011010100010001010111100101000010001122121211112122222221222112121221121122111212221221111111121222112212211111111111111111111111", "positions_angstrom": [[10.05, 2.745, 10.953], [0.514, 7.755, 8.111], [7.578, 5.099, 6.15], [5.448, 2.96, 7.504], [10.484, 0.49, 12.266], [6.96, 9.418, 5.933], [0.903, 7.386, 11.515], [8.432, 2.76, 11.237], [2.922, 0.37, 9.662], [1.35, 4.02, 5.566], [8.526, 3.426, 15.356], [0.034, 3.964, 6.55], [1.658, 1.105, 10.364], [8.584, 7.821, 11.73], [3.249, 5.728, 5.796], [6.077, 6.374, 8.404], [7.47, 6.648, 5.576], [9.782, 6.305, 9.801], [0.764, 1.757, 11.544], [3.808, 7.034, 6.56], [5.762, 3.877, 11.226], [7.398, 3.979, 10.887], [5.039, 7.69, 5.731], [10.436, 10.484, 13.808], [2.307, 5.208, 12.171], [7.691, 1.549, 10.453], [5.593, 2.687, 12.304], [5.224, 6.724, 11.22], [6.71, 7.757, 7.837], [0.316, 5.029, 7.741], [7.91, 0.429, 9.335], [4.295, 9.484, 12.14], [4.504, 6.445, 7.934], [2.979, 3.756, 7.637], [8.331, 2.438, 12.841], [3.94, 10.142, 10.711], [9.644, 5.644, 12.384], [4.164, 3.02, 8.461], [9.825, 6.844, 11.323], [9.757, 1.1, 14.75], [4.05, 3.232, 5.313], [1.892, 5.931, 9.588], [5.555, 2.891, 5.898], [10.101, 5.647, 13.942], [9.461, 0.794, 8.744], [3.743, 1.508, 8.869], [9.966, 0.881, 7.214], [7.717, 9.515, 10.105], [0.534, 10.145, 6.902], [2.902, 4.169, 6.046], [2.411, 9.718, 8.641], [6.21, 6.475, 9.981], [6.595, 4.036, 5.386], [5.374, 5.316, 11.998], [0.008, 2.388, 6.938], [10.016, 8.949, 14.08], [5.769, 8.291, 11.785], [3.69, 7.062, 10.91], [3.079, 8.681, 12.758], [0.559, 6.25, 8.752], [9.084, 4.483, 5.984], [7.487, 8.989, 11.612], [1.488, 8.949, 7.556], [4.787, 3.728, 9.872], [8.576, 0.774, 6.404], [6.12, 1.372, 5.723], [6.996, 5.216, 7.685], [7.029, 0.372, 6.659], [2.205, 6.386, 11.119], [2.605, 8.134, 6.67], [6.599, 0.377, 8.283], [6.583, 7.89, 6.212], [8.262, 2.383, 16.922], [8.847, 6.944, 17.629], [6.5, 5.488, 23.679], [1.581, 0.24, 21.873], [4.2, 3.456, 19.556], [2.692, 8.987, 22.155], [0.194, 4.096, 14.026], [9.358, 3.738, 21.674], [3.684, 1.475, 15.621], [1.993, 0.765, 16.112], [8.69, 4.185, 17.83], [9.488, 3.63, 19.55], [4.058, 1.99, 23.643], [1.681, 8.606, 18.302], [0.106, 0.236, 23.26], [4.111, 0.241, 21.679], [9.306, 1.99, 23.634], [2.695, 1.99, 22.164], [7.942, 5.487, 22.151], [9.305, 5.492, 23.63], [6.502, 8.983, 23.679], [2.909, 1.946, 20.101], [1.249, 1.988, 23.687], [5.357, 0.234, 23.264], [4.108, 3.737, 21.68], [8.962, 6.259, 14.883], [10.417, 9.301, 18.99], [6.827, 3.735, 21.872], [4.652, 7.09, 19.592], [5.355, 7.235, 23.257], [1.178, 2.484, 16.233], [5.356, 3.736, 23.265], [7.944, 1.987, 22.157], [8.395, 5.538, 19.965], [3.068, 5.452, 19.973], [1.578, 3.738, 21.874], [9.856, 1.879, 18.279], [5.534, 5.079, 19.362], [9.356, 7.236, 21.668], [6.828, 0.236, 21.87], [0.854, 8.56, 16.365], [5.229, 1.794, 19.127], [9.135, 0.375, 19.423], [0.103, 3.738, 23.262], [6.964, 5.33, 17.908], [2.692, 5.489, 22.157], [1.248, 5.49, 23.681], [9.36, 0.241, 21.672], [6.506, 3.263, 17.39], [4.106, 7.235, 21.673], [6.501, 1.984, 23.683], [3.972, 0.15, 19.477], [8.229, 2.06, 20.153], [0.772, 6.906, 19.087], [9.329, 7.373, 19.492], [3.454, 7.322, 17.978], [6.376, 7.234, 18.486], [7.765, 0.454, 17.954], [2.727, 8.989, 20.038], [0.103, 7.237, 23.254], [8.065, 9.007, 19.878], [1.575, 7.238, 21.862], [4.058, 8.986, 23.629], [7.942, 8.986, 22.149], [9.275, 7.934, 15.897], [3.422, 7.753, 15.234], [6.826, 7.237, 21.862], [1.25, 8.984, 23.679], [5.172, 1.789, 16.935], [9.307, 8.988, 23.625], [4.056, 5.49, 23.635], [5.27, 9.072, 19.713], [2.957, 4.395, 14.891], [2.382, 3.68, 16.43], [4.937, 0.02, 13.144], [2.453, 0.002, 17.922], [0.817, 4.067, 19.308], [7.522, 10.12, 12.72], [1.676, 2.512, 12.626], [5.046, 10.347, 17.533], [0.944, 6.496, 14.243], [2.086, 5.269, 17.146], [7.614, 8.846, 16.223], [1.804, 8.271, 14.277], [9.495, 2.755, 14.173], [3.727, 3.292, 17.55], [6.65, 9.225, 17.993], [6.47, 1.25, 13.449], [1.525, 10.395, 14.327], [1.98, 4.058, 13.424], [5.638, 5.719, 16.432], [3.771, 6.118, 16.183], [1.695, 5.445, 18.851], [6.569, 1.468, 15.431]]}, "structure_after_r2SCAN": {"cell_angstrom": [10.5, 10.5, 29.0], "elements": "O O Si O O O O Si Si O O Si O O O Si O O Si Si Si O O Si O O O Si O O Si Si O O O O O Si Si O O O Si Si O O Si O O Si O O O O O O O O O Si O Si Si O O O O Si Si O O Si Hf O O O Hf Hf O O O Hf O Hf O Hf Hf O O Hf Hf O O O O Hf O O O O Hf Hf O Hf Hf O O O O O O O O O Hf Hf Hf Hf O O O O O Hf O O Hf O O O O Hf O O O Hf Hf O O O Hf O O O O Al O O O O O O O O O Zr Al O Zr Zr O Al O Zr Al O", "tags": "1000101110101100011011011111001100111011010100010001010111100101000010001122121211112122222221222112121221121122111212221221111111121222112212211111111111111111111111", "positions_angstrom": [[9.973, 2.666, 10.783], [0.514, 7.755, 8.111], [7.578, 5.099, 6.15], [5.448, 2.96, 7.504], [10.259, 0.246, 11.949], [6.96, 9.418, 5.933], [0.902, 7.298, 11.631], [8.404, 2.7, 11.256], [2.924, 0.371, 9.661], [1.35, 4.02, 5.566], [7.756, 2.524, 15.121], [0.034, 3.964, 6.55], [1.646, 1.092, 10.345], [8.458, 7.721, 11.598], [3.249, 5.728, 5.796], [6.077, 6.374, 8.404], [7.47, 6.648, 5.576], [9.809, 6.304, 9.807], [0.561, 1.601, 11.433], [3.808, 7.034, 6.56], [5.773, 3.84, 11.275], [7.401, 3.959, 10.948], [5.039, 7.69, 5.731], [10.1, 10.121, 13.442], [2.103, 5.017, 12.156], [7.603, 1.556, 10.417], [5.638, 2.672, 12.383], [5.216, 6.674, 11.251], [6.71, 7.757, 7.837], [0.316, 5.029, 7.741], [7.9, 0.43, 9.34], [4.325, 9.508, 12.124], [4.504, 6.445, 7.934], [2.979, 3.756, 7.637], [8.442, 2.255, 12.815], [3.945, 10.132, 10.678], [9.56, 5.59, 12.351], [4.164, 3.02, 8.461], [9.759, 6.799, 11.34], [9.491, 0.558, 14.612], [4.05, 3.232, 5.313], [1.886, 5.907, 9.578], [5.555, 2.891, 5.898], [9.789, 5.542, 13.969], [9.461, 0.794, 8.744], [3.743, 1.508, 8.869], [9.966, 0.881, 7.214], [7.691, 9.523, 10.104], [0.534, 10.145, 6.902], [2.902, 4.169, 6.046], [2.411, 9.718, 8.641], [6.166, 6.443, 9.98], [6.595, 4.036, 5.386], [5.408, 5.287, 12.044], [0.008, 2.388, 6.938], [9.775, 8.553, 13.649], [5.731, 8.275, 11.746], [3.653, 6.882, 10.989], [3.136, 8.643, 12.694], [0.559, 6.25, 8.752], [9.084, 4.483, 5.984], [7.437, 8.966, 11.597], [1.488, 8.949, 7.556], [4.79, 3.699, 9.9], [8.576, 0.774, 6.404], [6.12, 1.372, 5.723], [6.996, 5.216, 7.685], [7.029, 0.372, 6.659], [2.17, 6.232, 11.138], [2.605, 8.134, 6.67], [6.599, 0.377, 8.283], [6.583, 7.89, 6.212], [7.218, 2.025, 16.936], [8.205, 7.068, 17.418], [5.663, 5.209, 23.53], [0.744, -0.039, 21.724], [3.352, 3.176, 19.432], [1.855, 8.708, 22.006], [-0.243, 3.971, 14.054], [8.521, 3.46, 21.525], [2.416, 1.34, 15.737], [0.688, 0.4, 16.06], [7.71, 3.909, 17.613], [8.573, 3.405, 19.372], [3.221, 1.711, 23.494], [0.838, 8.397, 18.209], [-0.731, -0.042, 23.111], [3.274, -0.038, 21.53], [8.47, 1.711, 23.485], [1.858, 1.711, 22.014], [7.105, 5.209, 22.002], [8.468, 5.214, 23.481], [5.665, 8.704, 23.53], [2.077, 1.664, 19.97], [0.412, 1.709, 23.538], [4.52, -0.044, 23.115], [3.272, 3.458, 21.53], [8.526, 6.087, 14.77], [9.682, 9.069, 19.12], [5.991, 3.457, 21.723], [3.754, 6.875, 19.421], [4.518, 6.956, 23.108], [0.083, 2.358, 15.88], [4.519, 3.457, 23.116], [7.107, 1.708, 22.008], [7.572, 5.3, 19.757], [2.187, 5.156, 19.808], [0.742, 3.459, 21.724], [8.977, 1.573, 18.106], [4.659, 4.841, 19.299], [8.519, 6.958, 21.519], [5.991, -0.042, 21.72], [-0.067, 8.882, 16.321], [4.365, 1.476, 18.939], [8.305, 0.072, 19.34], [-0.734, 3.459, 23.113], [5.929, 4.987, 17.766], [1.855, 5.211, 22.008], [0.411, 5.212, 23.532], [8.523, -0.037, 21.523], [5.46, 3.011, 17.256], [3.269, 6.956, 21.524], [5.664, 1.705, 23.534], [3.141, -0.116, 19.33], [7.37, 1.79, 19.98], [-0.047, 6.646, 18.894], [8.528, 7.137, 19.358], [2.502, 7.026, 17.835], [5.493, 6.954, 18.226], [6.936, 0.106, 17.848], [1.966, 8.659, 19.879], [-0.734, 6.958, 23.105], [7.233, 8.726, 19.735], [0.738, 6.959, 21.713], [3.222, 8.707, 23.48], [7.105, 8.708, 22.0], [8.587, 7.896, 15.678], [2.778, 7.696, 15.203], [5.989, 6.958, 21.713], [0.413, 8.706, 23.53], [4.131, 1.469, 16.756], [8.47, 8.71, 23.476], [3.22, 5.212, 23.486], [4.473, 8.806, 19.494], [2.399, 4.079, 14.839], [1.593, 3.26, 16.238], [5.007, 0.064, 13.06], [1.592, -0.184, 17.827], [-0.118, 3.856, 19.162], [7.549, 10.047, 12.75], [1.258, 2.295, 12.696], [4.196, 10.028, 17.306], [0.657, 6.305, 14.384], [1.168, 4.899, 16.924], [6.866, 8.712, 15.862], [1.522, 8.109, 13.809], [9.442, 2.398, 14.479], [2.786, 3.045, 17.531], [5.819, 8.915, 17.71], [6.525, 1.292, 13.591], [1.17, 10.105, 14.087], [1.522, 3.883, 13.353], [4.625, 5.41, 16.3], [2.789, 5.885, 15.996], [0.845, 5.162, 18.637], [5.71, 1.157, 15.495]]}, "run_times": ["melt and quench of 2 cells with the learned potential PET-MAD, 64 runs (166 atoms): 2,160 to 4,729 s each on 4 vCPUs (Intel Xeon).", "r²SCAN relaxation, 128 runs (166 atoms): 83 to 837 s each on 16 vCPUs (AMD EPYC, Intel Xeon).", "HSE06 single point, 4 runs (166 atoms): 379 to 714 s each on 16 vCPUs (AMD EPYC, Intel Xeon)."]}